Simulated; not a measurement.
{"material": "amorphous SiO₂/largely crystalline HfO₂ with an oxide layer of 75% Ti and 25% W", "family": "dipole layers between amorphous silica and largely crystalline hafnia", "design": {"dopant": "W", "codopant": "Ti", "share": 75}, "added_cations_1e14_per_cm2": {"Ti": 5.44, "W": 1.81}, "method": "Learned potentials made this structure. NEP89 quenched the two films, and PET-MAD relaxed them, and then, with every mass set to 25 u, melted the middle of the stack at 5000 K, held it at 3200 K for 4.5 ps, cooled it to 1400 K in 9 ps and then to 100 K, and relaxed it. r²SCAN at 500 eV (PAW, Γ point, dipole correction) then relaxed it for up to 12 steps, towards 0.12 eV/Å. Atoms tagged 0 stayed where the potentials put them, and those tagged 2 moved as one body. The undoped stacks' and crystalline oxides' values were calculated beforehand in the DFT code, with the same PAW files. A threshold shift is the vacuum step of a blank, which is the same stack with a layer of HfO₂, less this stack's.", "check_against_measurements": "This method missed its check: for six elements, differences between mean shifts were 0.32 V off, where 0.25 was allowed and predicting no change gives 0.44. That supports a large change's direction, and not its size. The other quantities are unchecked. Measured with Ti alone, in other stacks: about +0.25 V for 1 nm of its oxide (Maeng et al., Applied Physics Letters 96, 082905, 2010). No measured shift was compared for W.", "limits": "There is no silicon channel, gate metal or fixed charge, and the layer was put at the interface by hand. The potentials have no explicit long-range electrostatics. PET-MAD's energies favour large dipoles more than r²SCAN's do, so it probably exaggerates differences between layers. The slab's free faces can set its gap. The melt's height is fixed by an assumed volume for each oxide, which the added thickness mostly repeats.", "note": "This is one small glass. Its step scatters from glass to glass by 0.6 to 1.2 V, depending on the layer, so only the mean of many is a prediction. A state's shares are as the DFT code divides it among the atoms, and another division would give other shares.", "zero_of_the_shifts": "The blank only adds HfO₂ to HfO₂, which should shift nothing, yet its vacuum step lies 0.26 ± 0.05 V from that of the stack with no layer, for an unknown cause. So the zero of these shifts is unsure by about that much, and those from the blank were mostly more negative than the measured ones. This layer's mean shift is negative from the blank and positive from the stack with no layer, so the calculation doesn't show which way it moves a threshold.", "threshold_shift_of_all_cells_V": {"mean": -0.244, "standard_error": 0.078, "cells": 125, "mean_from_the_stack_with_no_layer": 0.011}, "r2SCAN": {"vacuum_step_hafnia_less_silica_eV": 0.018, "slab_gap_eV": 2.724, "highest_filled_state_shares": {"Si": 0.0, "O": 0.95, "Hf": 0.04, "W": 0.0, "Ti": 0.0}, "lowest_empty_state_shares": {"Si": 0.48, "O": 0.52, "Hf": 0.0, "W": 0.0, "Ti": 0.0}, "threshold_shift_V": -2.1, "largest_force_left_eV_per_angstrom": 0.089, "dopants": {"Ti": {"effective_coordination_number": 4.44, "oxygen_bond_angstrom": 1.886, "share_of_its_oxygens_on_Si": 0.37, "share_of_its_oxygens_on_Hf": 0.56}, "W": {"effective_coordination_number": 4.81, "oxygen_bond_angstrom": 1.874, "share_of_its_oxygens_on_Si": 0.25, "share_of_its_oxygens_on_Hf": 0.58}}, "Si_O_Si_bridges": 40, "oxygens_on_one_Si": 15, "O_O_bonds": 0}, "structure_from_the_learned_potentials": {"cell_angstrom": [10.5, 10.5, 29.0], "elements": "Si Si Si O O Si O Si O O O O O Si O Si O Si O O O Si O O Si O O O O O Si Si Si O Si Si O Si O O O O Si O Si O O O O O Si Si O O O Si Si O O O Si O O Si O O O O O O O O Hf O O O Hf O O O O O O O O O O O Hf Hf O O O O Hf O Hf Hf Hf Hf Hf O O O O Hf O Hf O Hf Hf O O O O Hf O O Hf O Hf Hf Hf O O Hf Hf O Hf Hf O O O O Hf O O O O O O O O O O W O O Ti O O O O O O O Ti Ti W Ti O O Ti Ti O O O O O O", "tags": "10000010011110101010001000001111110011000001101000111111111011110110100012221221221222211111122111212121121212221121112221122111221221211122122111111111111111111111111111", "positions_angstrom": [[3.627, 5.906, 11.822], [4.351, 6.326, 8.721], [2.448, 8.462, 7.872], [2.838, 4.144, 6.032], [7.627, 9.33, 5.175], [5.653, 1.527, 7.622], [4.855, 0.998, 8.946], [7.677, 0.293, 5.869], [6.146, 0.677, 6.302], [0.606, 6.316, 15.28], [10.06, 4.609, 10.962], [3.865, 6.252, 10.239], [3.596, 1.76, 12.709], [7.079, 5.138, 5.975], [7.388, 10.399, 11.018], [1.261, 4.443, 6.282], [9.949, 1.306, 13.761], [0.442, 7.311, 6.223], [2.856, 0.262, 10.712], [1.574, 8.473, 6.489], [0.241, 3.421, 5.481], [9.214, 2.897, 5.797], [4.085, 7.201, 12.665], [8.537, 1.519, 5.138], [8.112, 7.9, 5.805], [5.745, 7.101, 8.563], [7.882, 7.853, 7.426], [10.353, 6.924, 7.674], [1.786, 3.538, 10.341], [9.713, 10.051, 11.933], [10.385, 7.852, 9.158], [8.923, 10.272, 10.521], [9.107, 5.944, 10.916], [10.303, 7.005, 10.537], [7.291, 6.694, 8.415], [4.309, 4.074, 6.711], [6.115, 2.09, 12.088], [6.411, 0.468, 12.206], [3.362, 9.729, 8.22], [4.557, 2.524, 7.023], [8.149, 4.062, 5.413], [8.451, 0.153, 7.287], [8.473, 1.536, 8.155], [9.33, 9.08, 9.47], [3.321, 0.537, 9.194], [7.405, 5.312, 7.566], [1.377, 8.473, 9.092], [3.285, 7.091, 7.787], [7.002, 2.208, 8.225], [9.685, 7.836, 5.37], [3.559, 0.196, 12.264], [1.022, 4.323, 11.605], [8.111, 6.325, 9.692], [1.004, 8.461, 16.408], [8.297, 1.919, 15.892], [9.83, 10.233, 13.563], [4.015, 4.491, 15.667], [9.143, 1.15, 9.602], [6.356, 6.691, 14.317], [4.376, 4.826, 8.145], [10.249, 2.889, 13.898], [5.038, 10.165, 11.889], [0.901, 3.251, 12.778], [1.638, 3.225, 8.836], [0.984, 4.418, 7.902], [2.27, 1.802, 8.495], [3.578, 3.088, 14.962], [9.368, 2.627, 7.395], [6.831, 0.224, 13.731], [7.318, 6.586, 5.24], [1.026, 5.926, 5.644], [5.529, 4.662, 5.785], [9.101, 1.104, 18.416], [3.807, 6.464, 22.039], [6.294, 1.217, 23.798], [3.807, 9.963, 22.041], [6.178, 2.784, 19.724], [6.336, 6.464, 21.842], [1.089, 6.46, 21.862], [5.09, 1.109, 20.211], [6.293, 4.715, 23.796], [3.494, 1.21, 23.859], [5.22, 10.046, 18.203], [8.734, 8.211, 23.862], [1.048, 4.71, 23.819], [6.294, 8.22, 23.792], [9.063, 2.957, 22.047], [7.754, 10.358, 17.561], [6.566, 9.91, 19.69], [4.068, 8.432, 17.736], [3.249, 10.196, 16.701], [2.715, 6.85, 18.459], [2.433, 4.547, 19.639], [6.336, 9.971, 21.838], [2.346, 6.461, 23.442], [8.866, 7.681, 16.684], [3.61, 0.94, 18.547], [7.818, 5.349, 13.996], [10.181, 1.208, 22.342], [9.133, 4.766, 17.843], [7.587, 9.962, 23.426], [0.295, 5.968, 17.89], [1.09, 9.962, 21.861], [2.775, 4.853, 16.71], [2.286, 1.246, 20.009], [2.345, 2.959, 23.442], [7.264, 3.083, 17.992], [10.178, 4.708, 22.344], [5.17, 8.3, 20.228], [7.586, 6.461, 23.429], [2.345, 9.961, 23.442], [9.063, 9.959, 22.045], [0.412, 8.203, 20.158], [7.624, 1.221, 19.826], [6.338, 2.96, 21.839], [1.105, 2.899, 19.664], [2.734, 9.484, 19.041], [5.531, 8.79, 15.71], [7.586, 2.958, 23.428], [3.494, 8.211, 23.858], [4.925, 4.713, 22.323], [4.065, 4.96, 18.49], [6.562, 6.744, 19.75], [1.091, 2.955, 21.86], [3.809, 2.962, 22.043], [1.147, 6.313, 19.735], [6.867, 10.224, 15.712], [5.251, 4.348, 16.701], [4.924, 8.215, 22.32], [4.926, 1.213, 22.322], [3.279, 7.663, 15.918], [1.05, 8.212, 23.819], [8.732, 4.708, 23.86], [9.111, 6.909, 14.102], [10.179, 8.211, 22.344], [10.453, 4.692, 20.222], [2.108, 2.249, 17.696], [0.089, 10.297, 18.283], [1.05, 1.212, 23.819], [8.736, 1.207, 23.861], [10.008, 2.966, 18.23], [9.064, 6.46, 22.05], [3.493, 4.712, 23.857], [8.101, 4.691, 16.093], [4.498, 2.866, 18.599], [6.901, 2.966, 16.112], [5.254, 6.684, 18.157], [10.297, 1.254, 20.231], [1.965, 2.495, 15.899], [7.931, 5.41, 19.171], [8.795, 9.568, 14.742], [7.714, 8.318, 19.657], [4.438, 4.498, 12.134], [8.058, 5.852, 12.089], [5.783, 1.524, 16.1], [5.349, 4.76, 20.132], [2.225, 9.693, 15.265], [4.874, 3.01, 13.057], [9.901, 7.936, 15.343], [1.089, 9.982, 19.757], [8.973, 3.763, 13.62], [4.051, 5.626, 14.588], [1.728, 6.636, 16.584], [4.75, 7.34, 14.425], [3.042, 9.816, 13.532], [0.435, 3.267, 15.343], [6.303, 3.657, 14.4], [0.524, 9.236, 14.082], [2.018, 5.538, 11.956], [1.601, 0.893, 15.257]]}, "structure_after_r2SCAN": {"cell_angstrom": [10.5, 10.5, 29.0], "elements": "Si Si Si O O Si O Si O O O O O Si O Si O Si O O O Si O O Si O O O O O Si Si Si O Si Si O Si O O O O Si O Si O O O O O Si Si O O O Si Si O O O Si O O Si O O O O O O O O Hf O O O Hf O O O O O O O O O O O Hf Hf O O O O Hf O Hf Hf Hf Hf Hf O O O O Hf O Hf O Hf Hf O O O O Hf O O Hf O Hf Hf Hf O O Hf Hf O Hf Hf O O O O Hf O O O O O O O O O O W O O Ti O O O O O O O Ti Ti W Ti O O Ti Ti O O O O O O", "tags": "10000010011110101010001000001111110011000001101000111111111011110110100012221221221222211111122111212121121212221121112221122111221221211122122111111111111111111111111111", "positions_angstrom": [[3.735, 5.989, 11.806], [4.351, 6.326, 8.721], [2.448, 8.462, 7.872], [2.838, 4.144, 6.032], [7.627, 9.33, 5.175], [5.653, 1.527, 7.622], [4.856, 0.997, 8.936], [7.677, 0.293, 5.869], [6.146, 0.677, 6.302], [0.819, 6.476, 14.961], [10.224, 4.677, 10.883], [3.819, 6.282, 10.202], [3.739, 1.781, 12.592], [7.079, 5.138, 5.975], [7.428, 10.382, 10.858], [1.261, 4.443, 6.282], [10.027, 1.409, 13.591], [0.442, 7.311, 6.223], [2.846, 0.272, 10.678], [1.574, 8.473, 6.489], [0.241, 3.421, 5.481], [9.214, 2.897, 5.797], [4.29, 7.353, 12.465], [8.537, 1.519, 5.138], [8.112, 7.9, 5.805], [5.745, 7.101, 8.563], [7.882, 7.853, 7.426], [10.353, 6.924, 7.674], [2.003, 3.708, 10.286], [9.766, 10.1, 11.819], [10.399, 7.858, 9.142], [8.973, 10.283, 10.428], [9.21, 5.966, 10.844], [10.364, 7.089, 10.567], [7.291, 6.694, 8.415], [4.309, 4.074, 6.711], [6.219, 2.141, 11.818], [6.475, 0.524, 12.017], [3.362, 9.729, 8.22], [4.557, 2.524, 7.023], [8.149, 4.062, 5.413], [8.451, 0.153, 7.287], [8.473, 1.536, 8.155], [9.358, 9.097, 9.38], [3.317, 0.55, 9.169], [7.405, 5.312, 7.566], [1.387, 8.48, 9.082], [3.285, 7.091, 7.787], [7.002, 2.208, 8.225], [9.685, 7.836, 5.37], [3.651, 0.221, 12.161], [1.187, 4.422, 11.557], [8.281, 6.378, 9.575], [1.145, 8.562, 16.185], [8.406, 2.016, 15.604], [9.915, 10.339, 13.426], [4.154, 4.645, 15.377], [9.21, 1.179, 9.56], [6.448, 6.747, 14.195], [4.376, 4.826, 8.145], [10.369, 2.978, 13.745], [5.11, 10.208, 11.714], [1.064, 3.272, 12.653], [1.695, 3.262, 8.838], [0.984, 4.418, 7.902], [2.262, 1.807, 8.519], [3.746, 3.236, 14.678], [9.368, 2.627, 7.395], [6.898, 0.343, 13.548], [7.318, 6.586, 5.24], [1.026, 5.926, 5.644], [5.529, 4.662, 5.785], [9.32, 1.283, 18.137], [4.016, 6.64, 21.704], [6.504, 1.394, 23.463], [4.017, 10.14, 21.706], [6.389, 2.945, 19.428], [6.546, 6.64, 21.506], [1.299, 6.636, 21.527], [5.307, 1.263, 19.878], [6.503, 4.892, 23.46], [3.704, 1.386, 23.524], [5.45, 10.23, 17.859], [8.944, 8.388, 23.526], [1.258, 4.887, 23.483], [6.504, 8.397, 23.456], [9.273, 3.133, 21.712], [7.958, 10.493, 17.35], [6.804, 10.084, 19.358], [4.299, 8.571, 17.554], [3.413, 10.36, 16.466], [2.925, 6.998, 18.187], [2.628, 4.707, 19.339], [6.546, 10.147, 21.502], [2.555, 6.637, 23.107], [9.056, 7.697, 16.449], [3.829, 1.113, 18.255], [7.927, 5.442, 13.838], [10.391, 1.385, 22.006], [9.355, 4.926, 17.569], [7.796, 10.138, 23.091], [0.523, 6.113, 17.568], [1.3, 10.138, 21.526], [2.939, 4.973, 16.454], [2.499, 1.422, 19.701], [2.555, 3.136, 23.106], [7.476, 3.232, 17.716], [10.388, 4.885, 22.009], [5.345, 8.475, 19.832], [7.796, 6.638, 23.093], [2.555, 10.137, 23.107], [9.273, 10.136, 21.71], [0.608, 8.381, 19.818], [7.845, 1.4, 19.555], [6.548, 3.136, 21.504], [1.322, 3.076, 19.348], [2.953, 9.653, 18.782], [5.705, 8.917, 15.482], [7.796, 3.134, 23.093], [3.704, 8.387, 23.523], [5.135, 4.89, 21.987], [4.267, 5.111, 18.2], [6.774, 6.9, 19.43], [1.3, 3.132, 21.524], [4.019, 3.139, 21.708], [1.345, 6.49, 19.42], [6.99, 10.376, 15.539], [5.42, 4.513, 16.375], [5.134, 8.391, 21.985], [5.136, 1.39, 21.986], [3.452, 7.835, 15.712], [1.259, 8.389, 23.484], [8.942, 4.884, 23.524], [9.241, 7.011, 13.843], [10.389, 8.388, 22.009], [10.638, 4.867, 19.872], [2.323, 2.407, 17.398], [0.336, 10.513, 17.936], [1.26, 1.389, 23.484], [8.946, 1.384, 23.525], [10.22, 3.13, 17.922], [9.274, 6.637, 21.714], [3.702, 4.889, 23.522], [8.261, 4.799, 15.853], [4.713, 3.036, 18.297], [7.038, 3.092, 15.871], [5.464, 6.816, 17.837], [10.505, 1.416, 19.904], [2.136, 2.601, 15.613], [8.131, 5.564, 18.869], [8.892, 9.67, 14.589], [7.922, 8.471, 19.383], [4.578, 4.578, 11.995], [8.065, 5.844, 11.912], [5.888, 1.686, 15.901], [5.557, 4.931, 19.814], [2.359, 9.779, 15.123], [5.024, 3.058, 12.85], [10.058, 8.016, 15.089], [1.297, 10.157, 19.439], [9.138, 3.896, 13.428], [4.071, 5.806, 14.326], [1.933, 6.742, 16.299], [4.894, 7.516, 14.24], [3.197, 9.804, 13.412], [0.555, 3.369, 15.182], [6.46, 3.741, 14.132], [0.629, 9.353, 13.895], [2.133, 5.636, 12.027], [1.772, 1.015, 14.96]]}, "run_times": ["melt and quench of 2 cells with the learned potential PET-MAD, 64 runs (170 atoms): 3,708 to 6,446 s each on 4 vCPUs (AMD EPYC).", "r²SCAN relaxation, 128 runs (170 atoms): 111 to 1,023 s each on 16 vCPUs (AMD EPYC, Intel Xeon).", "HSE06 single point, 4 runs (170 atoms): 633 to 946 s each on 16 vCPUs (AMD EPYC, Intel Xeon)."]}